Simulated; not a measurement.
{"formula": "Sc5IrCu4", "space_group": "P4/mmm", "property": "plasma frequency and Fermi velocity", "method": {"name": "r²SCAN", "program": "The DFT code and BoltzTraP2 26.3.1", "known_error": "In our tests on 28 metals, its plasma frequencies missed the measured ones by 13% in the median and were mostly too high, most of all in the magnets Fe and FeSn, at 1.7 and 2.6 times the measured."}, "notes": ["BoltzTraP2 interpolated the bands from 814 irreducible k-points. The sums over the Fermi surface are at 300 K, without spin–orbit coupling. The plasma frequency is Drude's, unscreened. All electrons are taken to have one mean free path λ, which isn't calculated. Correlations that make electrons heavier are left out."], "structure": {"cell": {"a": 3.21, "c": 16.368}, "sites": [["Sc", "1a", 0, 0, 0], ["Sc", "2g", 0, 0, 0.2001], ["Sc", "2g", 0, 0, 0.4009], ["Ir", "1d", 0.5, 0.5, 0.5], ["Cu", "2h", 0.5, 0.5, 0.0984], ["Cu", "2h", 0.5, 0.5, 0.3001]], "relaxed_in": "r²SCAN", "starting_structure": "a calculated one from the Alexandria database"}, "values": {"plasma_frequency_eV": 4.64, "rms_fermi_velocity_1e5_m_per_s": 4.87, "resistivity_times_mean_free_path_1e-16_ohm_m2": 11.6, "lowest_plasma_frequency_eV": 4.21, "highest_plasma_frequency_eV": 4.84, "resistivity_times_mean_free_path_along_best_axis_1e-16_ohm_m2": 10.6, "resistivity_times_mean_free_path_along_worst_axis_1e-16_ohm_m2": 14.4}, "ground_state": {"method": "r²SCAN", "program": "dft", "energy_above_hull_meV_per_atom": 20, "magnetic_order": "none"}, "notes_on_the_results": {"notes": ["The plasma frequency is 4.84 eV in the ab plane and 4.21 along c, with a root mean square of 4.64. On their own k-mesh, these sums have 0.59 states per eV and atom at the Fermi level.", "The resistivity times λ is 10.6 × 10⁻¹⁶ Ω m² in the ab plane and 14.4 along c, with a harmonic mean of 11.6."]}, "run_times": {"this_property": ["r²SCAN single point with band energies (10 atoms, 288 k-points, bands at 57 k-points): 17 s on 4 vCPUs (AMD EPYC).", "r²SCAN single point with band energies, 6 runs (10 atoms, 288 k-points): from 9 s (bands at 132 k-points) to 21 s (bands at 814 k-points) on 16 vCPUs (AMD EPYC), summing to 1.7 min.", "BoltzTraP2, band interpolation and Boltzmann transport, 4 runs (10 atoms): from 6 s (9 bands, 57 irreducible k-points) to 11 s (10 bands, 814 irreducible k-points) on 4 vCPUs (Intel Xeon), summing to 33 s.", "Together these used 30 vCPU-minutes."]}}